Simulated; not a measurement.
{"formula": "SrAs2S4", "space_group": "P1", "property": "lattice thermal conductivity", "of": {"temperature_K": 600}, "method": {"name": "the phonons' Boltzmann equation by relaxation times, with three-phonon and isotope scattering, and wave-like tunnelling between branches, on forces from r²SCAN+rVV10", "program": "The DFT code and phono3py 4.13, with our own scripts for the force constants", "known_error": "In our tests near 300 K, some in PBEsol, crystals that were too anharmonic for this method or had imaginary modes came out at 0.3 to 4 times the measured value."}, "notes": ["The crystal is taken as perfectly ordered, and any mixing of its elements on one kind of site, as in a solid solution, would usually lower the conductivity, and greatly if their masses differ widely.", "An element's sites are numbered in the order in which the structure lists them.", "Wavevectors q are in the reciprocal axes of the conventional cell.", "The remaining notes are on the crystal's structure and ground state.", "The gap in r²SCAN+rVV10 is typically 20 to 30% too narrow, by our tests."], "caution": "Some of these results are doubtful; see the notes after them.", "structure": {"cell": {"a": 5.603, "b": 5.899, "c": 5.853, "alpha": 102.33, "beta": 92.82, "gamma": 108.13}, "sites": [["Sr", "1a", 0, 0, 0], ["As", "1a", 0.427, 0.8436, 0.4466], ["As", "1a", 0.7703, 0.42, 0.2959], ["S", "1a", 0.0127, 0.8449, 0.4764], ["S", "1a", 0.3704, 0.435, 0.3946], ["S", "1a", 0.4677, 0.8957, 0.0878], ["S", "1a", 0.8062, 0.4319, 0.9321]], "relaxed_in": "r²SCAN+rVV10", "starting_structure": "a calculated one from the Materials Project"}, "values": {"conductivity_W_per_m_K": null}, "ground_state": {"method": "r²SCAN+rVV10", "program": "dft", "energy_above_hull_meV_per_atom": 63, "magnetic_order": "none"}, "notes_on_the_results": {"notes": ["The conductivity isn't settled, since the fitted force constants give imaginary phonons, among them a long sound wave of 3i cm⁻¹ at q = (1/12, −1/12, 0) (in the Brillouin zone of P1), moving the atoms mostly along c, with 40% of its kinetic energy on As (20% on As1 and 20% on As2), 36% on S and 24% on Sr, which may be the fit's error or a real instability.", "With the imaginary modes simply left out, phono3py gives 0.82 W/(m K) at 600 K, as a mean over directions, with principal values from 0.51 to 1.2. That is by relaxation times and tunnelling, and without four-phonon scattering. It may be far off, and counts as no value. In our test in DFT, five real crystals with modes of up to 110i cm⁻¹ came out at 0.3 to 1.9 times their measured conductivities.", "A separate calculation of its harmonic spectrum, by frozen waves, found no imaginary mode at its own wavevectors.", "The remaining notes are on the crystal's structure and ground state.", "The crystal's relaxation moved far from the starting structure."]}, "run_times": {"this_property": ["Drawing of randomly displaced supercells: 1 s on 4 vCPUs (AMD EPYC).", "r²SCAN+rVV10 single point, 194 runs: from 6 s (21 atoms, 18 k-points) to 14 s (35 atoms, 12 k-points) on 16 vCPUs (AMD EPYC), summing to 29 min.", "r²SCAN+rVV10 single point, 106 runs: from 10 s (21 atoms, 9 k-points) to 24 s (28 atoms, 9 k-points) on 4 vCPUs (AMD EPYC), summing to 28 min.", "r²SCAN DFPT permittivity and Born charges with their ground state (7 atoms, 96 k-points, further k-points of its own for the field's response): 31 s on 16 vCPUs (AMD EPYC).", "phono3py, harmonic phonons, after a fit of force constants to given forces (7 atoms, 1,573 q-points): 3.9 min on 16 vCPUs (Intel Xeon).", "phono3py, phonon Boltzmann transport by relaxation times with three-phonon scattering, after a fit of force constants to given forces (7 atoms, 1,573 q-points): 9.1 min on 16 vCPUs (Intel Xeon).", "Together these used 13 vCPU-hours."]}}